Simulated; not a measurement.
{"formula": "AcNpN2I", "space_group": "P2_1/m", "property": "orbital make-up of the electronic states", "method": {"name": "r²SCAN+rVV10, with Löwdin's projections of the states", "program": "our DFT code", "known_error": "In our tests on 61 crystals, our DFT code and VASP agreed within 0.05 eV on a centre and 1 point on a share nine times in ten, but another choice of orbitals often changes a share by 10 to 60% of itself, and typically moves a centre by 0.1 eV, or by 0.3 for an early metal's d and 0.7 for a metal's p."}, "notes": ["Our DFT code projects the states on free atoms' orbitals, made orthogonal by Löwdin's method, and our own script averages over energy, so counts and shares are approximate.", "A shell's centre is the mean energy of the middle 80% of its filled states, over all its element's atoms, and its marks are the means around their 10% and 90% points. Its count includes its share of the bonds, so a formally empty shell has one too.", "What a shell has below the lowest energy that is counted, as in the 2s bands of N, O and F, is left out, so its count can be short.", "Energies are from the valence-band top, and states are counted down to −12 eV. A shell may have gaps between its marks, so its centre is a mean and needn't be a level. Weight in a distant band can pull a mark far out, and the centre too.", "In reality the 5f states of Np are much changed by spin–orbit coupling and by correlation, which are left out, so their figures are only a rough guide.", "The shares of the highest filled and the lowest empty state are means over any states that are degenerate with them. Those within 0.3 eV can differ, since a flatter band nearby can outweigh that state.", "The rest of the states lies in shells that aren't named, such as most elements' outer s, or in no orbital, as between the atoms. Most metals' empty p shells aren't projected on, so their neighbours' counts and shares take in part of that weight.", "The d shells of Ac and Np are wide enough to take in part of the neighbours' states, so their weight in the filled states can be too high.", "The f shell of Ac is empty in the free atom, so its count is mixed in from other states, and its weight in the filled states depends much on the projection.", "These states are calculated without spin–orbit coupling, which would split I 5p.", "The remaining notes are on the crystal's structure and ground state.", "A partly filled 5f shell has several states in r²SCAN, and a calculation can end in one that is up to 0.1 eV per atom above the lowest, with another gap and another ranking of the magnetic orders.", "The ground state's moments on neptunium are the spins alone, without the orbital moments that spin–orbit coupling brings. The real moments on neptunium, and their order, may be quite different, or they may vanish.", "r²SCAN puts the filled 5f levels of neptunium too high and the empty ones too low, so the real gap may be much wider than r²SCAN's, as it was by 1.5 to 2 eV in our tests of three dioxides.", "With spin–orbit coupling a gap in r²SCAN+rVV10 is usually too narrow, so it needn't be nearer the real one than the gap without.", "r²SCAN+rVV10 can choose the wrong magnetic order, or give one to a crystal that really has none."], "structure": {"cell": {"a": 7.577, "b": 4.225, "c": 8.218, "beta": 106.36}, "sites": [["Ac", "2e", 0.1735, 0.25, 0.4237], ["Np", "2e", 0.1291, 0.25, 0.9072], ["N", "2e", 0.9906, 0.25, 0.1076], ["N", "2e", 0.9993, 0.25, 0.642], ["I", "2e", 0.5444, 0.25, 0.2341]], "relaxed_in": "r²SCAN+rVV10", "starting_structure": "a calculated one from the Alexandria database"}, "values": {"filled_shells": {"Ac 6d": {"electrons_per_atom": 1.5, "centre_eV": -3.39, "lower_mark_eV": -6.6, "upper_mark_eV": -2.2}, "Ac 5f": {"electrons_per_atom": 0.4, "centre_eV": -3.03, "lower_mark_eV": -6.7, "upper_mark_eV": -1.5}, "Np 6d": {"electrons_per_atom": 1.8, "centre_eV": -3.54, "lower_mark_eV": -5.8, "upper_mark_eV": -1.9}, "Np 5f": {"electrons_per_atom": 3.9, "centre_eV": -1.08, "lower_mark_eV": -3.0, "upper_mark_eV": -0.2}, "N 2p": {"electrons_per_atom": 3.7, "centre_eV": -2.9, "lower_mark_eV": -4.0, "upper_mark_eV": -1.9}, "I 5p": {"electrons_per_atom": 5.2, "centre_eV": -4.39, "lower_mark_eV": -5.2, "upper_mark_eV": -3.2}}, "shares_within_0.3_eV_of_the_valence_band_top_percent": {"Np 5f": 87, "N 2p": 6, "Np 6d": 3, "Ac 6d": 1, "Ac 5f": 1, "the rest": 2}, "shares_within_0.3_eV_of_the_conduction_band_bottom_percent": {"Np 5f": 76, "N 2p": 10, "Np 6d": 5, "Ac 6d": 3, "Ac 5f": 1, "I 5p": 1, "the rest": 3}, "shares_of_the_highest_filled_state_percent": {"Np 5f": 86, "N 2p": 7, "Np 6d": 2, "Ac 5f": 1, "Ac 6d": 1, "the rest": 2}, "shares_of_the_lowest_empty_state_percent": {"Np 5f": 80, "N 2p": 8, "Ac 6d": 3, "Ac 5f": 2, "Np 6d": 2, "I 5p": 1, "the rest": 4}}, "ground_state": {"method": "r²SCAN+rVV10", "program": "our DFT code", "energy_above_hull_meV_per_atom": 3, "magnetic_order": "antiferromagnetic"}, "run_times": {"this_property": ["Our DFT code, r²SCAN+rVV10 single point with density of states (20 atoms, 84 k-points, 364-point k-mesh for the density of states, spin-polarised): 5.2 min on 16 vCPUs (Intel Xeon)."]}}